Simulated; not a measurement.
{"series": "Mg in place of Cd at the dislocations of CdTe", "what_changes": "the dislocation", "about": "These values are gathered from the members' own records, and the series may have further members that aren't given here. A pair of members is compared in the methods that have both. The methods disagree on it if two put it in opposite orders, each by more than any stated margin, and it's otherwise too close to tell if one is within that margin. Signs are counted likewise. A percentage is null where the mean size is within the margin. Agreement between methods doesn't show that they're right.", "quantities": [{"quantity": "the binding energy at the best place found, with the Fermi level at mid-gap unless a note says otherwise, in eV (positive for attraction)", "methods_and_checks": ["Plane-wave PAW DFT, on periodic arrays of dislocations 1 to 4 nm apart. r²SCAN relaxed the structures, and the other methods are single points. This kind of calculation missed its small check against measurements. In Si, r²SCAN binds neutral O 44% and neutral B 90% more strongly than measured, and neutral Au 53% more weakly, though measurements average over sites. A weaker check of sites, mostly against images of nitride alloys, passed with 9 of 10: in eight cases in GaN, AlN and diamond (four from one experiment) r²SCAN puts the solute on the observed side of the core, as its size alone would, and in GaN it picks the dislocation that gathers more Al, but not the one that gathers more Mg. Binding energies in other hosts, and the charge levels, are unchecked."], "members": [{"member": "30° Shockley partial (Cd core)", "note": "Its record lists doubts.", "r²SCAN": 0.01, "HSE06": 0.02, "dielectric-dependent r²SCAN hybrid": 0.01}, {"member": "30° Shockley partial (Te core)", "note": "Its Fermi level is 57% of the way up the gap. Its record lists doubts.", "r²SCAN": 0.01, "HSE06": 0.01, "dielectric-dependent r²SCAN hybrid": 0.01}, {"member": "Frank partial of interstitial type (Cd core)", "note": "Its Fermi level is 65% of the way up the gap.", "r²SCAN": 0.04, "HSE06": 0.06, "dielectric-dependent r²SCAN hybrid": 0.05}, {"member": "Frank partial of interstitial type (Te core)", "r²SCAN": 0.03, "HSE06": 0.04, "dielectric-dependent r²SCAN hybrid": 0.03}, {"member": "perfect screw dislocation (shuffle set)", "note": "Its record lists doubts.", "r²SCAN": 0.01, "HSE06": 0.02, "dielectric-dependent r²SCAN hybrid": 0.01}], "agreement": {"margin": 0.03, "all methods": {"on_each_member's_sign": {"agree": 1, "disagree": 0, "too_close_to_tell": 4}, "on_each_pair's_order": {"agree": 0, "disagree": 0, "too_close_to_tell": 10}}, "HSE06 against r²SCAN": {"on_each_member's_sign": {"agree": 1, "disagree": 0, "too_close_to_tell": 4}, "on_each_pair's_order": {"agree": 0, "disagree": 0, "too_close_to_tell": 10}, "mean_difference": 0.01, "mean_absolute_difference_as_percent_of_the_mean_size": null, "mean_absolute_difference_in_changes_between_members_as_percent_of_their_mean_size": null}, "dielectric-dependent r²SCAN hybrid against r²SCAN": {"on_each_member's_sign": {"agree": 1, "disagree": 0, "too_close_to_tell": 4}, "on_each_pair's_order": {"agree": 0, "disagree": 0, "too_close_to_tell": 10}, "mean_difference": 0.002, "mean_absolute_difference_as_percent_of_the_mean_size": null, "mean_absolute_difference_in_changes_between_members_as_percent_of_their_mean_size": null}}}]}